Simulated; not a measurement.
{"material": "amorphous Al₇₃Ba₂₀Hf₇ oxide", "family": "amorphous high-κ oxides", "design": {"base": "Al", "second": "Ba", "second_percent": 20, "third": "Hf", "third_percent": 7, "fourth": null, "fourth_percent": 0, "nitrogen": 0}, "nominal_atomic_percent": {"Al": 29.98, "Ba": 8.21, "Hf": 2.87, "O": 58.93}, "method": "One cell of this glass, which learned potentials quenched from the melt and DFT then relaxed. One cell's values scatter about the glass's. Springs kept the hot anions from pairing. So fast a quench leaves more disorder than a real glass has, and the composition may really crystallise or unmix. VASP then calculated the cells in r²SCAN+rVV10 at one k-point, without spin. A cell counts as relaxed if no force is over 0.15 eV/Å. A learned potential proposes how the ions follow a strain or a field, and directions in which it slides are pinned. That can leave one cell's modulus a fifth too high. The moduli are Voigt's averages, an upper bound. Neighbours are counted within 1.32 times the cation's usual distance to its three nearest anions, and their means are over the cations. The mean bond length averages each kind of bond's median. The formation energy is from the elements' crystals and molecules, whose runs had their own cutoff and k-meshes, with no correction. The electrons' responses are plain r²SCAN's. The spectrum is of independent electrons on a finer mesh, with the empty bands raised by HSE06's shift. Tauc's line is fitted where α is 30,000 to 200,000 per cm, and no gap is given where it ends well below the cells' lowest transitions. The index is at 633 nm, from ε∞ in a finite field, with that spectrum's dispersion.", "check_against_measurements": {"summary": "Against measurements on dense films and bulk glasses of oxides and oxynitrides, this method's mean error, and its root-mean-square error in a change, were: density 1% low and 5% (45 cases); Young's modulus 18% low and 21% (29 cases); index 1% high and 3% (34 cases); dielectric constant κ 3% low and 37% (76 cases); Tauc gap 13% low and 23% (31 cases, and 1 with no value). Over amorphous materials of all sorts, they were 1% high and 2% for 50 bond lengths, and 1% high and 13% for 53 coordination numbers. No formation energy or thermal conductivity was compared.", "properties": {"density": {"bar": "met", "least_change_taken_as_resolved": "12%"}, "Young's modulus": {"bar": "missed, with an error in a change of 21% (23% among films), against a bar of 11% and 64% for predicting no change", "least_change_taken_as_resolved": "26%"}, "refractive index": {"bar": "missed, with an error in a change of 4.1% among films, against a bar of 3.5% and 19% for predicting no change", "least_change_taken_as_resolved": "7%"}, "dielectric constant κ": {"bar": "missed, with an error in a change of 37% (45% among films), against a bar of 15% and 90% for predicting no change", "least_change_taken_as_resolved": "57%"}, "Tauc gap": {"bar": "missed, with an error in a change of 23%, against a bar of 9% and 39% for predicting no change", "least_change_taken_as_resolved": "26%"}, "mean bond length": {"bar": "missed, with an error in a change of 2.7% among films, against a bar of 2% and 22% for predicting no change", "least_change_taken_as_resolved": "4%"}, "mean coordination number": {"bar": "missed, with an error in a change of 13% (15% among films), against a bar of 10% and 69% for predicting no change", "least_change_taken_as_resolved": "17%"}}}, "atoms_in_the_cell": {"Al": 30, "Ba": 8, "Hf": 3, "O": 59}, "density_g_per_cm3": 4.12, "youngs_modulus_gpa": 101.024, "mean_coordination": 5.049, "mean_bond_length_angstrom": 2.112, "formation_energy_ev_per_atom": -3.296, "static_dielectric_constant": 9.656, "refractive_index": 1.703, "tauc_gap_ev": 5.718, "bulk_modulus_gpa": 85.633, "shear_modulus_gpa": 38.755, "electronic_dielectric_constant": 2.847, "hse06_gap_between_levels_at_gamma_ev": 5.117, "failures": [], "structure_from_the_learned_potential": {"cubic_cell_side_angstrom": 11.095, "positions_angstrom": {"Al": [[4.406, 9.416, 7.533], [6.509, 6.634, 7.525], [1.026, 0.503, 3.558], [7.165, 2.593, 10.853], [1.584, 10.064, 6.064], [10.689, 0.22, 7.778], [0.284, 2.865, 1.832], [6.021, 10.337, 4.265], [1.019, 6.771, 8.69], [6.044, 1.339, 6.677], [0.32, 5.727, 0.505], [8.702, 4.207, 1.077], [7.133, 4.993, 9.726], [2.955, 7.738, 5.062], [9.901, 9.903, 4.693], [7.911, 8.572, 2.851], [2.662, 5.044, 6.645], [3.115, 9.502, 2.842], [2.028, 10.061, 9.276], [10.171, 0.944, 10.653], [2.536, 8.042, 0.105], [2.047, 0.403, 0.552], [4.097, 6.612, 8.934], [9.169, 6.972, 8.241], [6.054, 7.317, 4.667], [5.617, 4.35, 5.518], [9.088, 9.438, 9.695], [7.316, 0.494, 9.433], [4.975, 3.616, 8.298], [8.494, 6.997, 0.275]], "Ba": [[4.167, 1.91, 3.173], [8.889, 3.204, 7.616], [5.72, 9.762, 0.695], [10.947, 9.081, 1.677], [10.7, 6.525, 4.983], [4.909, 5.898, 1.86], [8.314, 1.835, 3.837], [1.269, 3.358, 9.471]], "Hf": [[4.052, 1.278, 9.707], [0.531, 2.592, 5.453], [7.603, 9.861, 6.971]], "O": [[10.554, 1.458, 9.038], [7.516, 0.91, 7.74], [10.502, 1.343, 6.431], [7.377, 9.858, 9.526], [10.16, 3.782, 5.147], [10.471, 11.094, 3.509], [1.044, 2.299, 3.363], [8.549, 3.975, 10.429], [2.007, 10.895, 2.317], [7.98, 5.654, 8.298], [2.016, 8.744, 3.969], [5.508, 5.493, 8.695], [3.599, 8.519, 1.506], [8.53, 10.639, 5.467], [3.081, 9.058, 6.36], [7.165, 10.177, 2.922], [0.309, 5.692, 9.863], [5.044, 7.77, 7.874], [6.359, 6.005, 5.866], [6.481, 3.369, 9.359], [6.896, 7.175, 3.147], [7.024, 6.135, 11.056], [6.61, 3.103, 6.308], [1.247, 7.122, 0.931], [1.541, 3.696, 6.706], [1.904, 9.801, 11.081], [6.461, 8.918, 5.292], [3.695, 1.072, 0.672], [9.237, 7.679, 9.863], [5.672, 10.521, 7.08], [0.057, 9.311, 5.708], [8.422, 1.311, 10.603], [9.695, 3.152, 2.033], [5.142, 4.115, 3.892], [2.076, 0.813, 9.827], [3.772, 3.269, 9.595], [7.095, 3.36, 1.345], [10.13, 10.313, 10.736], [1.001, 4.209, 1.039], [2.587, 5.921, 8.204], [4.799, 1.845, 7.821], [6.034, 0.886, 4.933], [1.777, 8.228, 9.277], [7.887, 7.866, 7.356], [2.132, 6.269, 5.535], [4.268, 4.337, 6.715], [1.759, 0.516, 5.142], [1.198, 10.561, 7.758], [4.39, 7.256, 4.263], [9.625, 5.833, 1.071], [3.811, 10.227, 8.984], [10.735, 6.771, 7.544], [9.395, 8.482, 3.772], [3.856, 7.018, 10.566], [9.49, 10.024, 8.062], [4.504, 10.352, 3.411], [0.405, 1.416, 0.73], [5.999, 1.085, 10.447], [8.313, 8.469, 1.14]]}}, "structure_relaxed_by_dft": {"cubic_cell_side_angstrom": 11.094, "positions_angstrom": {"Al": [[4.405, 9.412, 7.532], [6.513, 6.632, 7.532], [1.036, 0.51, 3.561], [7.157, 2.587, 10.848], [1.585, 10.076, 6.08], [10.682, 0.222, 7.782], [0.273, 2.86, 1.838], [6.014, 10.334, 4.265], [1.022, 6.774, 8.684], [6.039, 1.332, 6.678], [0.309, 5.727, 0.498], [8.688, 4.203, 1.077], [7.131, 4.988, 9.72], [2.957, 7.745, 5.055], [9.901, 9.922, 4.697], [7.911, 8.579, 2.844], [2.669, 5.044, 6.649], [3.111, 9.497, 2.838], [2.021, 10.06, 9.285], [10.166, 0.942, 10.659], [2.532, 8.036, 0.104], [2.043, 0.404, 0.557], [4.103, 6.602, 8.936], [9.175, 6.963, 8.228], [6.062, 7.318, 4.67], [5.627, 4.35, 5.522], [9.087, 9.429, 9.692], [7.311, 0.486, 9.43], [4.978, 3.607, 8.296], [8.494, 7.0, 0.267]], "Ba": [[4.162, 1.905, 3.184], [8.897, 3.191, 7.619], [5.714, 9.737, 0.67], [10.952, 9.096, 1.685], [10.732, 6.535, 4.95], [4.913, 5.906, 1.871], [8.296, 1.858, 3.867], [1.27, 3.358, 9.464]], "Hf": [[4.047, 1.268, 9.707], [0.543, 2.585, 5.449], [7.603, 9.86, 6.972]], "O": [[10.549, 1.456, 9.044], [7.516, 0.904, 7.739], [10.512, 1.339, 6.436], [7.376, 9.848, 9.511], [10.159, 3.771, 5.154], [10.475, 0.022, 3.52], [1.052, 2.309, 3.363], [8.546, 3.97, 10.428], [2.012, 10.897, 2.321], [7.981, 5.649, 8.289], [2.009, 8.722, 3.949], [5.515, 5.49, 8.694], [3.602, 8.518, 1.5], [8.529, 10.65, 5.468], [3.079, 9.065, 6.354], [7.146, 10.173, 2.913], [0.314, 5.694, 9.856], [5.041, 7.766, 7.876], [6.36, 6.008, 5.866], [6.48, 3.361, 9.353], [6.901, 7.181, 3.146], [7.024, 6.138, 11.046], [6.609, 3.1, 6.318], [1.232, 7.125, 0.93], [1.559, 3.69, 6.702], [1.904, 9.799, 11.087], [6.469, 8.919, 5.296], [3.693, 1.07, 0.676], [9.233, 7.672, 9.852], [5.671, 10.518, 7.083], [0.063, 9.327, 5.705], [8.416, 1.303, 10.604], [9.681, 3.145, 2.03], [5.145, 4.12, 3.895], [2.072, 0.813, 9.833], [3.77, 3.262, 9.59], [7.078, 3.366, 1.338], [10.131, 10.309, 10.729], [0.984, 4.209, 1.042], [2.589, 5.922, 8.205], [4.787, 1.838, 7.813], [6.027, 0.883, 4.936], [1.772, 8.231, 9.279], [7.886, 7.869, 7.364], [2.149, 6.269, 5.535], [4.278, 4.343, 6.72], [1.764, 0.525, 5.15], [1.195, 10.563, 7.77], [4.4, 7.275, 4.264], [9.617, 5.829, 1.059], [3.81, 10.227, 8.986], [10.746, 6.772, 7.53], [9.394, 8.502, 3.77], [3.852, 7.011, 10.567], [9.491, 10.02, 8.061], [4.488, 10.345, 3.43], [0.401, 1.409, 0.739], [5.995, 1.079, 10.442], [8.315, 8.475, 1.132]]}}, "run_times": ["melt and quench on the learned potential PET-MAD-S 1.6 (with VASP's single points, to correct its pressure), 6 runs (100 to 102 atoms): 6,837 to 7,922 s each on 4 vCPUs (AMD EPYC, Intel Xeon).", "r²SCAN+rVV10 relaxation in VASP, 6 runs (100 to 102 atoms): 309 to 958 s each on 16 vCPUs (AMD EPYC).", "r²SCAN response to a field in VASP, 4 runs (100 to 102 atoms): 736 to 2,113 s each on 16 vCPUs (AMD EPYC, Intel Xeon).", "r²SCAN+rVV10 force constants in VASP, 4 runs (100 to 102 atoms): 424 to 762 s each on 16 vCPUs (AMD EPYC, Intel Xeon).", "r²SCAN+rVV10 elastic constants in VASP, 6 runs (100 to 102 atoms): 725 to 1,490 s each on 16 vCPUs (AMD EPYC, Intel Xeon).", "HSE06 levels in VASP, 4 runs (100 to 102 atoms): 138 to 353 s each on 16 vCPUs (AMD EPYC, Intel Xeon).", "r²SCAN optical spectrum in VASP, 4 runs (100 to 102 atoms): 887 to 1,850 s each on 16 vCPUs (AMD EPYC)."]}